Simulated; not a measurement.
{"formula": "GaAs", "space_group": "F-43m", "property": "point defect", "of": {"defect": "Pt on Ga's site"}, "method": {"name": "r²SCAN supercell at one k-point, searched from several starting structures in PBEsol, corrected for its size, and set against HSE06's band edges, with the energies of the states that are stable or nearly so from a larger supercell of 128 atoms", "program": "VASP 6.6.1, with our DFT code for the band edges and the permittivity, and pydefect 0.10.1 for the correction", "known_error": "Twenty-nine levels of Ti to Cu, nearly all in tetrahedral semiconductors, were 0.2 eV from measured ones on average, but both in gaps of over 3.5 eV were 0.8 too high; formation energies were 0.5 eV off for Schottky and Frenkel pairs, nearly all in halides, and a like calculation of neutral oxygen vacancies was 0.8 eV off; those tests had no larger supercell and no 4d or 5d guest."}, "notes": ["Spin–orbit coupling is left out, though it is strong in the 5d shell of Pt, so any level or spin that involves that shell is less sure."], "caution": "Some of these results are doubtful; see the notes after them.", "values": {"host_band_gap_eV": 1.35, "stable_charges": [1, 0, -1, -2], "further_charges_may_be_stable": true, "transition_levels": [{"charges": "+1/0", "above_valence_band_eV": null, "below_conduction_band_eV": null}, {"charges": "0/-1", "above_valence_band_eV": 0.73, "below_conduction_band_eV": 0.62}, {"charges": "-1/-2", "above_valence_band_eV": 1.18, "below_conduction_band_eV": 0.17}], "formation_energy_with_fermi_level_at_valence_band_top_eV": {"+1": null, "0": 2.27, "-1": 3.0, "-2": 4.18, "-3": 6.02}, "formation_energy_with_fermi_level_in_mid_gap_eV": 2.27, "growth_for_these_energies": {"favours_the_defect": "most", "chemical_potentials_from_elements_at_0_K_eV": {"Pt": -0.93, "Ga": -0.48}, "in_equilibrium_with": ["solid PtAs₂ from the Materials Project", "solid PtGa from Alexandria"]}, "unpaired_electrons": {"+1": 0, "0": 1, "-1": null, "-2": 1}, "capture_of_a_carrier": {"charge_before": -1, "captures": "hole", "zero_phonon_line_eV": 0.73, "relaxation_energy_eV": 0.15, "mean_phonon_energy_meV": 20, "huang_rhys_factor": 7.5, "classical_barrier_to_nonradiative_capture_eV": 0.56, "emission_peak_if_radiative_eV": 0.58, "emission_width_at_300_K_eV": 0.21}}, "structure": {"cell": {"a": 5.666}, "sites": [["Ga", "4a", 0, 0, 0], ["As", "4c", 0.25, 0.25, 0.25]], "relaxed_in": "r²SCAN", "starting_structure": "a measured one from the Crystallography Open Database"}, "ground_state": {"method": "r²SCAN", "program": "our DFT code", "energy_above_hull_meV_per_atom": 0, "magnetic_order": "none"}, "notes_on_the_results": {"notes": ["Charges from +3 to −3 were calculated, in a supercell of 54 atoms whose images lie 12.0 Å apart. There, at one mean-value k-point, away from Γ, VASP relaxed 26 defect structures with PBEsol, and then, with r²SCAN, the best at each charge that the defect held. A relaxation stops, often at its first step in the second functional, once it is predicted to gain under 4 meV more in the first or 8 meV in the second, and that gain is counted. One that runs out of steps may have up to 50 meV left. The size correction (after Kumagai and Oba) uses a static permittivity of 13.6.", "Aligned by the mean electrostatic potential, HSE06's valence-band top lies 0.16 eV below r²SCAN's, and its conduction-band bottom 0.25 eV above r²SCAN's, whose gap is 0.94 eV with the supercell's settings. Unless it is said below, a deep level stays put while those edges move, so its depth changes by that edge's shift.", "With r²SCAN, VASP also relaxed the states that are stable or nearly so in a larger supercell, of 128 atoms whose images lie 16.0 Å apart, and corrected them likewise. That changed their energies by +0.10 eV at +1, +0.17 eV at 0, +0.19 eV at −1 and +0.07 eV at −2. The results include those changes, while the structures, the relaxation that follows a capture and any other state's energy are the first cell's. Counting from the valence-band top, the first cell alone gave (+1/0) at 0.34 eV; (0/−1) at 0.72 eV; (−1/−2) at 1.30 eV. Not all of that is settled. A still larger cell might move (−1/−2) and the formation energy by up to as much again, either way.", "It isn't clear whether one of its orbitals shifts with a band edge from r²SCAN to HSE06, which leaves its donor level (between 0.94 and 1.26 eV below the conduction-band bottom) unsettled.", "At a charge of +1, it has 4 As at 2.40 to 2.45 Å, where Ga had 4 As at 2.45 Å. At a charge of 0, with one unpaired electron and 47% of the atoms' spin on one Pt, it has 4 As at 2.43 Å, where Ga had 4 As at 2.45 Å. At a charge of −1, it has 4 As at 2.41 Å, where Ga had 4 As at 2.45 Å. At a charge of −2, with one unpaired electron and 48% of the atoms' spin on one Pt, it has 4 As at 2.41 Å, where Ga had 4 As at 2.45 Å.", "At a charge of −1 the defect can capture a hole from the valence-band top, which frees 0.73 eV. The atoms then move, by 3.4 amu^½ Å in mass-weighted distance, and give 0.15 eV to phonons, so the emission peaks at 0.58 eV. By the forces that set off that motion, the phonons' mean energy is 20 meV, and so the Huang–Rhys factor is 7.5. That makes the band 0.13 eV wide at half its height in the cold, and 0.21 eV at 300 K. The two states' parabolas cross 0.56 eV up, which is the classical barrier to capture without light. Any error in HSE06's gap passes into these energies. Stiff modes rule the phonons' mean energy, so the Huang–Rhys factor is a lower bound. This isn't the light of a transition within Pt's own d or f shells, which wasn't calculated. In our tests in GaN, this method's emission peaks were 0.15 to 0.9 eV too low.", "Where Pt has a partly filled d or f shell, its levels are less sure, since r²SCAN misplaces such a shell. The spin isn't settled, since in the first supercell, with two unpaired electrons the charge of −1 lies only about 0.07 eV higher than with none. That near the conduction-band bottom, and at so high a charge, (−1/−2) may not lie in the gap at all, given the error of the correction for the cell's size.", "These numbers aren't settled, and are only for information. With the Fermi level at the valence-band top, the formation energy came out at 3.42 eV at a charge of +3, 2.46 eV at +2 and 1.85 eV at +1. Counted from the valence-band top, the runs put the level (+1/0) at 0.41 eV.", "At a charge of −3, where it isn't stable, the last carriers may be the band's own, which only so small a cell holds near the defect. The level (−1/−2) lies inside r²SCAN's own conduction band, and would leave the gap if it moved with that edge to HSE06's. Each charge's spin was chosen at a k-point that splits degenerate levels, and in PBEsol unless another came close there, so a higher one may be the true one. Only the nearest neighbours are listed, so longer bonds may be left out.", "The functionals r²SCAN, HSE06 and DD-RSH-CAM agree that this defect can turn positive (a donor level) or negative (an acceptor level), and that it is stable at a charge of +1, 0, −1 and −2. A level counts here however deep it is, and needn't dope the crystal. Further charges may be stable in r²SCAN. Of the levels that can be compared, (−1/−2) differs most: r²SCAN, HSE06 and DD-RSH-CAM put it 87%, 93% and 84% of the way up their gaps, and differ by 9% of the gap. Levels that aren't settled in r²SCAN are left out of this comparison, and the functionals may differ more on those. These results aren't independent: each hybrid starts from r²SCAN's structures and spins and tries no other charge, and r²SCAN takes HSE06's band edges.", "Across a series of dopants on Ga's site in this crystal, r²SCAN, HSE06 and DD-RSH-CAM mostly agree on the trend of the levels that all three give as values. Among 19 dopants, 142 pairs of those levels have the same charges and lie at least 5% of the gap apart in some functional, and all three put 128 of these pairs in the same order. That leaves out any level that one of them doesn't settle, on which they may agree less. On whether a dopant can turn positive, negative, both or neither anywhere in the gap, they agree for 26 of the 29 whose stable charges all three give.", "The remaining notes are on the crystal's structure and ground state.", "At its size, the gap in r²SCAN is typically 20 to 40% too narrow, by our tests, and can be under half the real one."]}, "run_times": {"this_property": ["Our DFT code, r²SCAN single point (2 atoms, 6×6×6 k-mesh): 3 s on 4 vCPUs (AMD EPYC).", "Our DFT code, HSE06 single point with band energies (2 atoms, 7×7×7 k-mesh, bands at 1 k-point): 8 s on 16 vCPUs (AMD EPYC).", "Our DFT code, r²SCAN single point with band energies (2 atoms, 7×7×7 k-mesh, bands at 4 k-points): 4 s on 4 vCPUs (AMD EPYC).", "Our DFT code, r²SCAN DFPT Γ-point phonons, permittivity and Born charges with their ground state (2 atoms, 8×8×8 k-mesh, further k-points of its own for the field's response): 16 s on 4 vCPUs (Intel Xeon).", "pydefect, finite-size charge corrections, 34 runs: 2 to 4 s each on 4 vCPUs, summing to 75 s.", "Its runs, timed or not, include those on the perfect crystal, and any on an element, but not those behind its hull of competing phases."]}}